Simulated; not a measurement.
{"formula": "Ti5NbO12", "space_group": "C2/m", "property": "band gap", "method": {"name": "HSE06, without phonons or spin–orbit coupling", "program": "dft", "known_error": "In our tests HSE06 and r²SCAN disagreed on which magnets are half-metals, as on Co₂MnSi and Co₂FeSi, and we have no test of one spin's gap against measurement."}, "notes": ["HSE06 exaggerates a metal's splitting of the spins, and can make a half-metal of one that really has no such gap, or no moments.", "The calculation keeps the crystal's symmetry, so it could miss a gap that needs orbitals or charges to order, or atoms to pair.", "An atomic sphere holds only a third to three quarters of a 4d or 5d ion's spin.", "The remaining notes are on the crystal's structure and ground state.", "r²SCAN+U can choose the wrong magnetic order, or give one to a crystal that really has none."], "caution": "The crystal's structure or ground state is in some doubt; see the notes after the results.", "values": {"band_gap_eV": 0.0, "gap_of_one_spin_eV": 3.61, "sizes_of_the_largest_moments_within_atomic_spheres_μB": {"Ti": 0.2, "Nb": 0.1}}, "structure": {"cell": {"a": 8.862, "b": 6.575, "c": 7.19, "beta": 112.95}, "sites": [["Ti", "2a", 0, 0, 0], ["Ti", "4i", 0.3374, 0, 0.3284], ["Ti", "4i", 0.3376, 0, 0.8375], ["Nb", "2c", 0, 0, 0.5], ["O", "4g", 0, 0.3057, 0], ["O", "4i", 0.102, 0, 0.2952], ["O", "4i", 0.2306, 0, 0.0346], ["O", "4i", 0.434, 0, 0.6285], ["O", "8j", 0.168, 0.196, 0.6678]], "relaxed_in": "r²SCAN+U (U = 1.4 eV on Ti)", "starting_structure": "a calculated one from the Materials Project"}, "ground_state": {"method": "r²SCAN+U", "program": "dft", "energy_above_hull_meV_per_atom": 13, "band_gap_eV": 0.0, "magnetic_order": "ferromagnetic"}, "notes_on_the_results": {"notes": ["It is a half-metal in HSE06: the minority spin has a gap of 3.61 eV, with the Fermi level about 3.5 eV above the gap's lower edge.", "In r²SCAN+U it isn't a half-metal.", "The remaining notes are on the crystal's structure and ground state.", "The ground state's Fermi level lies about 0.3 eV above a gap of about 2.3 eV, with 1 electron between them for every 18 atoms.", "The crystal comes out as a metal with its U, which suits insulators: a U favours moments, and an order of charges or orbitals that would open a gap can be missed."]}, "run_times": {"this_property": ["HSE06 single point with band energies, 2 runs (18 atoms, 75 k-points, bands at 13 k-points, spin-polarised): 9.2 to 10 min each on 16 vCPUs (AMD EPYC).", "PBEsol+U single point, 6 runs (18 atoms, 16 k-points, spin-polarised): 8 to 10 s each on 4 vCPUs (AMD EPYC), summing to 56 s.", "PBEsol+U search for the lowest filling of the orbitals (18 atoms, 16 k-points, spin-polarised, light settings): 66 s on 4 vCPUs (AMD EPYC).", "Together these used 5.3 vCPU-hours."]}}